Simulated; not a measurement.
{"material": "amorphous La₀.₉Ti₀.₁O₀.₉₄N₀.₄ on 4H-SiC", "family": "amorphous insulators on GaN and silicon carbide", "design": {"channel": "4H-SiC", "host": "La", "guest": "Ti", "share": 0.1, "nitrogen": 0.3}, "what": "one cell of amorphous La₀.₉Ti₀.₁O₀.₉₄N₀.₄", "formula": "La36Ti4N16O38", "method": "Quenched from the melt with the learned potential PET-MAD, which also gave the vibrations, and relaxed with its cell in r²SCAN (our DFT code). The gap with vibrations is from one snapshot, so its difference from the gap at rest is noisy. A gap is at Γ. It passes over one filled level for every 20 anions, and up to as many empty ones that are spread over fewer than ten atoms. The optical permittivity is from r²SCAN in VASP.", "check_against_measurements": {"summary": "Barriers for holes were compared with 18 photoemission values from three groups, mostly of simple oxides on GaN. A change of insulator within one group's values was 0.63 eV off, against 1.03 eV for predicting no change, but among the metal oxides alone it was hardly better than predicting no change. Barriers for electrons failed the same check (1.6 eV off, no better than no change), and oxynitrides, the interface's own dipole and the other properties are unchecked.", "properties": {"barrier for holes": {"bar": "missed, with an error in a change of 0.63 eV, where 0.5 was allowed and predicting no change gives 1.03", "least_change_taken_as_resolved": "0.65 eV"}}, "failed": {"barrier for electrons": "an error in a change of 1.63 eV, against a bar of 0.50 and 1.60 for predicting no change"}}, "known_limit": "Against 12 measured cases on GaN and SiC, ten of this method's conduction edges were within about 0.8 eV, as often high as low. MgO's was about 3 eV too low, and that of an oxide of Al and Ti 1.5 eV too high. So a change in the barrier for electrons between insulators was no better than predicting none.", "caveats": ["By our own rule, a cell is partly crystallised if its cations' strongest Bragg peak is over half a perfect crystal's. Glassy ones have 0.15 to 0.4 of it, and some lie between.", "The hybrid's gaps of these glasses can miss those of real films by about 2 eV either way. Silica's is 9.9 eV against a measured 8.9 (Afanas'ev and Stesmans, 2000), and MgO's barriers on GaN are 2.3 eV for holes and 0.1 for electrons, against a measured 1.2 and 2.8 (Supardan and colleagues, 2019)."], "quench_ps": 13.8, "partly_crystallised": false, "density_g_cm3": 5.775, "optical_permittivity_zz": 4.964, "gap_ev": {"r2scan": 2.468, "hse06": 3.219, "dielectric_dependent_pbe0": 3.596, "dielectric_dependent_pbe0_with_vibrations": 3.7}, "cations": {"La": {"anions_around": 5.861, "median_bond_angstrom": 2.481}, "Ti": {"anions_around": 4.5, "median_bond_angstrom": 1.882}}, "largest_force_left_ev_angstrom": 0.019, "structure_from_learned_potential": {"lattice_angstrom": [[11.954, 0.0, 0.0], [0.0, 11.954, 0.0], [0.0, 0.0, 11.954]], "sites_fractional": [["O", 0.5172, 0.564, 0.0905], ["Ti", 0.4598, 0.6037, 0.5641], ["La", 0.4051, 0.6078, 0.2529], ["La", 0.0126, 0.5727, 0.6463], ["O", 0.5954, 0.4885, 0.5367], ["La", 0.7121, 0.4354, 0.7103], ["La", 0.0869, 0.2355, 0.1464], ["La", 0.2003, 0.7683, 0.4039], ["O", 0.7368, 0.8503, 0.7812], ["Ti", 0.9447, 0.7895, 0.449], ["O", 0.835, 0.934, 0.1625], ["N", 0.8107, 0.8511, 0.4047], ["La", 0.987, 0.2902, 0.6005], ["La", 0.8656, 0.1179, 0.8147], ["La", 0.2399, 0.0602, 0.3276], ["O", 0.5268, 0.2636, 0.084], ["O", 0.4832, 0.4109, 0.3008], ["O", 0.5943, 0.7153, 0.5706], ["N", 0.4128, 0.6182, 0.7032], ["La", 0.6931, 0.1832, 0.5276], ["La", 0.1394, 0.6333, 0.9356], ["O", 0.7683, 0.5297, 0.2923], ["O", 0.0562, 0.0659, 0.229], ["La", 0.4887, 0.8636, 0.3912], ["O", 0.6912, 0.0978, 0.9327], ["O", 0.7613, 0.3904, 0.0221], ["O", 0.8851, 0.1943, 0.4563], ["La", 0.5198, 0.1885, 0.269], ["O", 0.2856, 0.5376, 0.08], ["O", 0.345, 0.7911, 0.2485], ["La", 0.5599, 0.7686, 0.7701], ["N", 0.9556, 0.2031, 0.0066], ["O", 0.2847, 0.2473, 0.2409], ["O", 0.126, 0.7162, 0.5747], ["O", 0.2194, 0.9881, 0.0266], ["La", 0.7311, 0.8936, 0.5863], ["La", 0.5345, 0.2137, 0.8597], ["N", 0.3645, 0.1728, 0.7533], ["N", 0.2824, 0.9457, 0.4924], ["O", 0.4315, 0.0221, 0.2854], ["O", 0.8808, 0.7202, 0.5816], ["La", 0.0398, 0.3482, 0.8932], ["La", 0.7308, 0.6173, 0.4682], ["N", 0.6306, 0.5906, 0.8693], ["N", 0.0608, 0.1971, 0.7506], ["La", 0.7786, 0.7454, 0.2355], ["La", 0.7749, 0.2044, 0.0757], ["La", 0.2971, 0.3699, 0.7046], ["N", 0.6761, 0.2512, 0.7164], ["O", 0.9016, 0.4176, 0.7602], ["La", 0.2162, 0.376, 0.4006], ["La", 0.3484, 0.3494, 0.0732], ["La", 0.6468, 0.4359, 0.1662], ["O", 0.4339, 0.9042, 0.706], ["La", 0.4208, 0.0621, 0.5966], ["O", 0.1259, 0.4151, 0.5726], ["La", 0.0278, 0.9334, 0.0733], ["La", 0.0775, 0.5781, 0.2019], ["O", 0.1433, 0.9328, 0.739], ["N", 0.7586, 0.7007, 0.0485], ["La", 0.4128, 0.5661, 0.8999], ["O", 0.1875, 0.4787, 0.8152], ["La", 0.8658, 0.3679, 0.3528], ["La", 0.8427, 0.5617, 0.9355], ["Ti", 0.4981, 0.3937, 0.4562], ["La", 0.8906, 0.0268, 0.3353], ["La", 0.3371, 0.8432, 0.0521], ["La", 0.9517, 0.8406, 0.7595], ["N", 0.6031, 0.0152, 0.5055], ["N", 0.7192, 0.2542, 0.27], ["N", 0.5365, 0.797, 0.9755], ["O", 0.1177, 0.7549, 0.097], ["La", 0.0998, 0.0297, 0.5757], ["O", 0.5022, 0.2412, 0.4743], ["N", 0.9823, 0.6583, 0.8215], ["La", 0.7321, 0.9068, 0.9776], ["N", 0.3763, 0.453, 0.5197], ["N", 0.9179, 0.9532, 0.9126], ["O", 0.2968, 0.7415, 0.8877], ["O", 0.8388, 0.4536, 0.5351], ["La", 0.2078, 0.0957, 0.8554], ["O", 0.0494, 0.3865, 0.2789], ["O", 0.3792, 0.7054, 0.4778], ["O", 0.878, 0.0168, 0.6421], ["O", 0.4239, 0.3798, 0.8724], ["Ti", 0.6115, 0.6653, 0.0081], ["O", 0.204, 0.2611, 0.9855], ["O", 0.0132, 0.5042, 0.032], ["La", 0.2777, 0.7933, 0.6858], ["O", 0.1679, 0.1871, 0.4683], ["O", 0.5939, 0.7125, 0.311], ["N", 0.0369, 0.9133, 0.4259], ["O", 0.2243, 0.5685, 0.3249], ["O", 0.9696, 0.6864, 0.3343]]}, "structure_after_r2scan": {"lattice_angstrom": [[11.539, 0.216, 0.056], [0.216, 12.04, 0.094], [0.056, 0.094, 12.472]], "sites_fractional": [["O", 0.4972, 0.5853, 0.0872], ["Ti", 0.4536, 0.6093, 0.5661], ["La", 0.3932, 0.5986, 0.2683], ["La", 0.0037, 0.5835, 0.6333], ["O", 0.5938, 0.4954, 0.5467], ["La", 0.6926, 0.4356, 0.7142], ["La", 0.079, 0.2232, 0.1424], ["La", 0.1813, 0.7703, 0.3804], ["O", 0.7135, 0.8593, 0.7918], ["Ti", 0.9309, 0.801, 0.4473], ["O", 0.8364, 0.9222, 0.1555], ["N", 0.7867, 0.8575, 0.4001], ["La", 0.9631, 0.3083, 0.6303], ["La", 0.8812, 0.1189, 0.829], ["La", 0.2525, 0.0585, 0.3283], ["O", 0.5462, 0.2942, 0.116], ["O", 0.5125, 0.4216, 0.3188], ["O", 0.5767, 0.723, 0.5604], ["N", 0.3991, 0.6316, 0.6974], ["La", 0.7174, 0.1506, 0.5455], ["La", 0.1491, 0.6306, 0.9299], ["O", 0.7936, 0.5226, 0.295], ["O", 0.0663, 0.0512, 0.2181], ["La", 0.4862, 0.8499, 0.3984], ["O", 0.695, 0.1074, 0.9357], ["O", 0.7603, 0.4183, 0.0314], ["O", 0.9194, 0.1904, 0.4772], ["La", 0.5386, 0.2002, 0.2852], ["O", 0.2626, 0.5106, 0.1311], ["O", 0.3442, 0.7915, 0.254], ["La", 0.5152, 0.7963, 0.792], ["N", 0.9493, 0.2092, 0.0042], ["O", 0.3025, 0.2504, 0.2503], ["O", 0.0935, 0.7323, 0.5497], ["O", 0.2238, 0.9684, 0.9973], ["La", 0.7125, 0.8714, 0.6019], ["La", 0.5507, 0.1944, 0.8144], ["N", 0.3649, 0.1836, 0.736], ["N", 0.2888, 0.9264, 0.4808], ["O", 0.4515, 0.0313, 0.3119], ["O", 0.8581, 0.7162, 0.5713], ["La", 0.0613, 0.342, 0.8999], ["La", 0.7275, 0.6117, 0.4588], ["N", 0.6185, 0.6149, 0.8731], ["N", 0.064, 0.2033, 0.7611], ["La", 0.7803, 0.7489, 0.235], ["La", 0.7554, 0.231, 0.0688], ["La", 0.2963, 0.3632, 0.6922], ["N", 0.7172, 0.2433, 0.7082], ["O", 0.8924, 0.4341, 0.7713], ["La", 0.211, 0.3706, 0.4052], ["La", 0.348, 0.3454, 0.0917], ["La", 0.6527, 0.4783, 0.1708], ["O", 0.3723, 0.9317, 0.7308], ["La", 0.3975, 0.0758, 0.5752], ["O", 0.1191, 0.4115, 0.5787], ["La", 0.036, 0.9234, 0.0669], ["La", 0.0714, 0.5636, 0.1964], ["O", 0.1198, 0.9409, 0.7096], ["N", 0.7482, 0.6833, 0.0611], ["La", 0.4302, 0.5374, 0.8781], ["O", 0.2371, 0.4565, 0.8504], ["La", 0.869, 0.3489, 0.3607], ["La", 0.8432, 0.5666, 0.9272], ["Ti", 0.5075, 0.3967, 0.4665], ["La", 0.8758, 0.0275, 0.3098], ["La", 0.342, 0.826, 0.0573], ["La", 0.9447, 0.8451, 0.7579], ["N", 0.5865, 0.0101, 0.5524], ["N", 0.7547, 0.2133, 0.271], ["N", 0.5396, 0.8276, 0.9824], ["O", 0.1234, 0.7415, 0.0906], ["La", 0.0617, 0.0471, 0.5565], ["O", 0.529, 0.245, 0.4786], ["N", 0.0016, 0.6617, 0.8055], ["La", 0.7297, 0.9144, 0.978], ["N", 0.371, 0.4498, 0.5152], ["N", 0.9259, 0.9429, 0.9123], ["O", 0.3315, 0.714, 0.9088], ["O", 0.8408, 0.4555, 0.5352], ["La", 0.2246, 0.0641, 0.8276], ["O", 0.048, 0.3731, 0.2777], ["O", 0.3638, 0.6964, 0.4713], ["O", 0.8655, 0.0121, 0.6402], ["O", 0.5087, 0.3806, 0.7909], ["Ti", 0.5988, 0.6811, 0.0083], ["O", 0.2114, 0.2497, 0.0054], ["O", 0.0192, 0.5086, 0.0185], ["La", 0.2594, 0.8059, 0.6401], ["O", 0.2147, 0.1779, 0.4702], ["O", 0.5921, 0.6858, 0.3129], ["N", 0.0188, 0.9257, 0.4202], ["O", 0.2038, 0.5727, 0.3364], ["O", 0.9665, 0.7083, 0.3308]]}, "run_times": ["r²SCAN and HSE06 on the channel's crystal in our DFT code (8 atoms): 8 s on 16 vCPUs (Intel Xeon).", "melt, quench and vibrations of the glass with PET-MAD, 6 runs (94 atoms): 1,612 to 3,004 s each on 4 vCPUs (AMD EPYC).", "r²SCAN relaxation of the glass in our DFT code, 6 runs (94 atoms): 431 to 1,083 s each on 16 vCPUs (Intel Xeon).", "levels of the glass in our DFT code, once with HSE06 and twice with dielectric-dependent PBE0, 6 runs (94 atoms): 451 to 724 s each on 16 vCPUs (Intel Xeon).", "melt and quench of the insulator on the channel with PET-MAD, 10 runs (270 atoms): 1,192 to 2,024 s each on 16 vCPUs (AMD EPYC).", "r²SCAN relaxation of the stack in our DFT code, 10 runs (366 atoms): 416 to 1,172 s each on 16 vCPUs (Intel Xeon)."]}